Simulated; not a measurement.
{"formula": "Lu2WO6", "space_group": "P2_12_12_1", "property": "point defect", "of": {"defect": "Mn on W's site"}, "method": {"name": "DD-RSH-CAM supercell at one k-point, with the atoms held where r²SCAN left them after a search in PBEsol, and corrected for its size", "program": "VASP 6.6.1, with our DFT code for the band gap and the permittivities, and pydefect 0.10.1 for the correction", "known_error": "Only four levels of V to Ni in semiconductors were checked, which were 0.5 eV from measured ones on average and up to 1.2."}, "notes": ["Charges from +1 to −3 were calculated, in a supercell of 72 atoms whose images lie 10.3 Å apart. There, at one mean-value k-point, away from Γ, VASP relaxed 27 defect structures with PBEsol, and then, with r²SCAN, the best at each charge that the defect held. A relaxation stops, often at its first step in the second functional, once it is predicted to gain under 4 meV more in the first or 8 meV in the second, and that gain is counted. One that runs out of steps may have up to 50 meV left. The size correction (after Kumagai and Oba) uses a static permittivity of 17.1 to 19.3 by axis.", "VASP then ran DD-RSH-CAM on six of the defect's structures and on the perfect cell, with the atoms held. Those are the states that were stable in r²SCAN or might become so, with any other spin that lay lowest in PBEsol but that neither of the two could hold, and the hybrid hasn't tested any other charge. The valence-band top is the perfect cell's highest level, moved by r²SCAN's step from its k-point to the true top, and the gap of 6.2 eV is DD-RSH-CAM's by our DFT code. These values leave out spin–orbit coupling, which narrows the ground state's gap by 0.15 eV. DD-RSH-CAM's share of exact exchange falls from 100% at short range to 22% at long range, which is the inverse of the crystal's electronic permittivity, and is half way between at 0.3 Å. Where a band edge is made of d levels whose shell isn't full, DD-RSH-CAM's gap can be far too wide: by 1 to 3 eV in the monoxides from MnO to NiO (Liu et al., 2020, J. Phys.: Condens. Matter 32, 015502). In our tests it is 0.7 eV too wide in TiO₂, whose shell is empty, and in LiCoO₂, whose cobalt has no moment, it is 6.5 eV where HSE06 gives 4.2.", "Only the nearest neighbours are listed, so longer bonds may be left out.", "The remaining notes are on the crystal's structure and ground state.", "In a wide-gap oxide of Ti, V, Nb, Ta, Mo or W, the gap in r²SCAN is typically 0 to 15% below the measured edge of absorption, by our tests.", "With spin–orbit coupling a gap in r²SCAN is usually too narrow, so it needn't be nearer the real one than the gap without."], "caution": "Some of these results are doubtful; see the notes after them.", "structure": {"cell": {"a": 5.135, "b": 8.94, "c": 9.753}, "sites": [["Lu", "4a", 0.0147, 0.1038, 0.4674], ["Lu", "4a", 0.04, 0.2194, 0.8736], ["W", "4a", 0.0376, 0.4948, 0.3448], ["O", "4a", 0.09, 0.8421, 0.032], ["O", "4a", 0.1778, 0.6381, 0.8182], ["O", "4a", 0.1776, 0.9543, 0.302], ["O", "4a", 0.1975, 0.6412, 0.2345], ["O", "4a", 0.2345, 0.1155, 0.0699], ["O", "4a", 0.2468, 0.5896, 0.4955]], "relaxed_in": "r²SCAN", "starting_structure": "a calculated one from the Alexandria database"}, "values": {"host_band_gap_eV": 6.15, "stable_charges": null, "transition_levels": [{"charges": "+1/0", "above_valence_band_eV": null, "below_conduction_band_eV": null}, {"charges": "0/-1", "above_valence_band_eV": null, "below_conduction_band_eV": null}, {"charges": "-1/-2", "above_valence_band_eV": null, "below_conduction_band_eV": null}, {"charges": "-2/-3", "above_valence_band_eV": null, "below_conduction_band_eV": null}]}, "ground_state": {"method": "r²SCAN", "program": "our DFT code", "energy_above_hull_meV_per_atom": 25, "magnetic_order": "none"}, "notes_on_the_results": {"notes": ["As the Fermi level rises through the gap, the defect's charge seems to go from +1 to 0, then −1, then −2, then −3. (+1/0) isn't settled, and came out 1.14 eV above the valence-band top and 5.01 eV below the conduction-band bottom. (0/−1) isn't settled, and came out 1.66 eV above the valence-band top and 4.49 eV below the conduction-band bottom. (−1/−2) isn't settled, and came out 2.76 eV above the valence-band top and 3.39 eV below the conduction-band bottom. (−2/−3) isn't settled, and came out 4.20 eV above the valence-band top and 1.95 eV below the conduction-band bottom.", "Counting from the valence-band top, the study from r²SCAN's energies, in HSE06's gap of 5.0 eV, has (+1/0) at 0.94 eV; (0/−1) at 1.53 eV; (−1/−2) at 1.95 eV; (−2/−3) at 4.57 eV. That puts (+1/0) 4.03 eV, (0/−1) 3.43 eV, (−1/−2) 3.01 eV and (−2/−3) 0.39 eV below HSE06's conduction-band bottom.", "At a charge of +1, with two unpaired electrons and 52% of the atoms' spin on one Mn, it has 6 O at 1.68 to 2.04 Å, where W had 6 O at 1.84 to 2.01 Å. At a charge of 0, with three unpaired electrons and 61% of the atoms' spin on one Mn, it has 6 O at 1.75 to 1.95 Å, where W had 6 O at 1.84 to 2.01 Å. At a charge of −1, with four unpaired electrons and 74% of the atoms' spin on one Mn, it has 6 O at 1.85 to 1.96 Å, where W had 6 O at 1.84 to 2.01 Å. At a charge of −2, with three unpaired electrons and 91% of the atoms' spin on one Mn, it has 6 O at 1.85 to 1.97 Å, where W had 6 O at 1.84 to 2.01 Å. At a charge of −3, with four unpaired electrons and 95% of the atoms' spin on one Mn, it has 6 O at 1.89 to 2.14 Å, where W had 6 O at 1.84 to 2.01 Å.", "At a charge of +1, DD-RSH-CAM leaves a force of 7.3 eV/Å, net of any in the perfect cell, on an atom, so that state might gain up to some tenths of an eV by relaxing.", "Where Mn has a partly filled d or f shell, its levels are less sure, since its structures and spins come from semilocal functionals, and a hybrid too can misplace such a shell. At a charge of −3 a state with two unpaired electrons lay lowest in PBEsol, but had some of its charge in a band. So the one that was kept, with four unpaired electrons, may be an excited state, and that charge more stable than it seems. At a charge of +1 the host's own atoms have taken moments in the hybrid, which the runs without spin lack. That can make it far too stable, so these levels and energies can't be trusted.", "These further numbers aren't settled. Another state at a charge of −3 isn't counted, since a carrier is held only weakly or loosely, and a distortion that wasn't calculated might trap it. If it is counted, then by DD-RSH-CAM's own states, at +1, 0, −1, −2 and −3, the uncounted state at a charge of −3 misses being stable by 1.70 eV. The energy of so spread an electron depends on the cell. At its one k-point, the perfect crystal's lowest empty level lies 0.00 eV above the conduction-band bottom, and the electron gains up to 0.41 eV by exchange with itself.", "In r²SCAN another spin lay about as low at a charge of −1. The hybrid may not have been run with that spin, so such a charge may be more stable than it seems here.", "The remaining notes are on the crystal's structure and ground state.", "The crystal lies 25 meV per atom above another structure of this formula, a measured one (COD 7712111) in space group P2/c.", "The ground state's band edges weren't searched for again with spin–orbit coupling, so its gap with that may be too wide."]}, "run_times": {"this_property": ["Our DFT code, r²SCAN DFPT permittivity and Born charges with their ground state (36 atoms, 24 k-points, further k-points of its own for the field's response): 66 s on 16 vCPUs (Intel Xeon).", "Our DFT code, RPA@r²SCAN dielectric matrix at one q-point with its ground state (36 atoms, 2 k-points, 1,868 empty bands, 150 eV screening cutoff): 56 s on 16 vCPUs (AMD EPYC).", "Our DFT code, DD-RSH-CAM single point (36 atoms, 18 k-points): 3.6 min on 16 vCPUs (AMD EPYC).", "Our DFT code, DD-RSH-CAM's screened stand-in single point with band energies (36 atoms, 18 k-points, bands at 3 k-points): 12 min on 16 vCPUs (Intel Xeon).", "Our DFT code, r²SCAN single point (36 atoms, 24 k-points): 34 s on 4 vCPUs (AMD EPYC).", "Our DFT code, HSE06 single point with band energies (36 atoms, 18 k-points, bands at 3 k-points): 5.7 min on 16 vCPUs (AMD EPYC).", "Our DFT code, r²SCAN single point with band energies (36 atoms, 54 k-points, bands at 4 k-points): 16 s on 16 vCPUs (AMD EPYC).", "Our DFT code, r²SCAN DFPT Γ-point phonons, permittivity and Born charges with their ground state (36 atoms, 24 k-points, further k-points of its own for the field's response): 3.0 min on 16 vCPUs (AMD EPYC).", "pydefect, finite-size charge corrections, 35 runs: 2 to 3 s each on 4 vCPUs (AMD EPYC), summing to 81 s.", "Its runs, timed or not, include those on the perfect crystal, and the semilocal search for the defect's structures."]}}